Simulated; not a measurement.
{"formula": "CuGaS2", "space_group": "I-42d", "property": "point defect", "of": {"defect": "Cu on Ga's site"}, "method": {"name": "r²SCAN supercell at one k-point, searched from several starting structures in PBEsol, corrected for its size, and set against HSE06's band edges", "program": "VASP 6.6.1, with our DFT code for the band edges and the permittivity, and pydefect 0.10.1 for the correction", "known_error": "This sort of defect wasn't checked systematically, but donors' levels deeper than 0.1 eV were 0.4 eV from measured ones on average, and anion vacancies' 0.6 eV; formation energies were 0.5 eV off for Schottky and Frenkel pairs, nearly all in halides, and a like calculation of neutral oxygen vacancies was 0.8 eV off."}, "notes": ["Charges from +2 to −4 were calculated, in a supercell of 48 atoms whose images lie 9.9 Å apart. There, at one mean-value k-point, away from Γ, VASP relaxed 20 defect structures with PBEsol, and then, with r²SCAN, the best at each charge that the defect held. A relaxation stops, often at its first step in the second functional, once it is predicted to gain under 4 meV more in the first or 8 meV in the second, and that gain is counted. One that runs out of steps may have up to 50 meV left. The size correction (after Kumagai and Oba) uses a static permittivity of 9.5 to 10.2 by axis.", "Where Cu has a partly filled d or f shell, its levels are less sure, since r²SCAN misplaces such a shell.", "Each charge's spin was chosen in PBEsol, at a k-point that splits degenerate levels, so a higher one may be the true one. Only the nearest neighbours are listed, so longer bonds may be left out.", "The remaining notes are on the crystal's structure and ground state.", "r²SCAN puts Cu's and Ag's filled d levels too high, so such a compound's gap is typically 0.6 to 1.1 eV too narrow, and can close."], "caution": "Some of these results are doubtful; see the notes after them.", "structure": {"cell": {"a": 5.319, "c": 10.511}, "sites": [["Cu", "4a", 0, 0, 0], ["Ga", "4b", 0, 0, 0.5], ["S", "8d", 0.25, 0.25, 0.125]], "relaxed_in": "r²SCAN", "starting_structure": "a measured one from the Crystallography Open Database"}, "values": {"host_band_gap_eV": 2.15, "stable_charges": null, "transition_levels": [{"charges": "0/-1", "above_valence_band_eV": null, "below_conduction_band_eV": null}, {"charges": "-1/-2", "above_valence_band_eV": null, "below_conduction_band_eV": null}], "formation_energy_with_fermi_level_at_valence_band_top_eV": {"0": null, "-1": null, "-2": 2.43}, "formation_energy_with_fermi_level_in_mid_gap_eV": null, "growth_for_these_energies": {"favours_the_defect": "most", "chemical_potentials_from_elements_at_0_K_eV": {"Cu": -0.66, "Ga": -2.19}, "in_equilibrium_with": ["solid Cu₂GaS₃ from Alexandria"]}, "opposite_growth": {"chemical_potentials_from_elements_at_0_K_eV": {"Cu": -0.04, "Ga": -0.3}, "in_equilibrium_with": ["solid GaS from the Materials Project"], "adds_to_formation_energy_eV": 1.27}, "unpaired_electrons": {"0": 2, "-1": 1, "-2": 0}}, "ground_state": {"method": "r²SCAN", "program": "our DFT code", "energy_above_hull_meV_per_atom": 0, "magnetic_order": "none"}, "notes_on_the_results": {"notes": ["Aligned by the mean electrostatic potential, HSE06's valence-band top lies 0.71 eV below r²SCAN's, and its conduction-band bottom 0.18 eV above r²SCAN's, whose gap is 1.25 eV with the supercell's settings. Unless it is said below, a deep level stays put while those edges move, so its depth changes by that edge's shift.", "It isn't clear whether one of its orbitals shifts with a band edge from r²SCAN to HSE06, which leaves its acceptor level (between 0.20 and 0.91 eV above the valence-band top) unsettled.", "At a charge of −2, it has 4 S at 2.28 Å, where Ga had 4 S at 2.29 Å. At a charge of −1, with one unpaired electron, it has 4 S at 2.28 Å, where Ga had 4 S at 2.29 Å. At a charge of 0, with two unpaired electrons, it has 4 S at 2.28 Å, where Ga had 4 S at 2.29 Å.", "At a charge of 0 the defect can capture an electron from the conduction-band bottom, which frees 1.24 eV. Its luminescence isn't settled, since its level (0/−1) turns on whether one of its orbitals moves with a band edge, which is in doubt, so these numbers are only for information. The atoms then move, by 0.8 amu^½ Å in mass-weighted distance, and give 0.07 eV to phonons, so the emission peaks at 1.17 eV. Of that relaxation, 0.05 eV is the correction for the cell's size, mostly for the ions' polarisation beyond it. The motion and its forces are only those within the cell. They relax too little within the cell for the phonons' energy to be told from noise, but by a classical estimate the band is 0.14 eV wide at half its height at 300 K. As it came, that energy is 29 meV, for a Huang–Rhys factor of 2.4, which is only for information. The two states' parabolas cross 4.9 eV up, which is the classical barrier to capture without light. Any error in HSE06's gap passes into these energies.", "This method gives each carrier all of its band edge's move from r²SCAN to HSE06, or none of it, though a carrier may really take a part. Carriers that several atoms near the defect share are given none, which may leave the calculated state too low at a charge of +1, 0 and −1. Carriers in a wide orbital are given all of it, which raises the calculated state by 2.8 eV at a charge of +2 and 1.4 eV at +1, and may be too much. So the energy at a charge of +2, +1, 0 or −1 turns on that, and isn't settled. That leaves the list of stable charges, the formation energy in mid-gap and the levels (0/−1) and (−1/−2) unsettled.", "These numbers aren't settled, and are only for information. The charges that came out stable are 0, −1 and −2. With the Fermi level at the valence-band top, the formation energy came out at 2.33 eV at a charge of +2, 1.02 eV at +1, 0.06 eV at 0 and 0.96 eV at −1. Counted from the valence-band top, the runs put the level (0/−1) at 0.91 eV and the level (−1/−2) at 1.47 eV. In mid-gap the formation energy came out at −0.11 eV.", "With the Fermi level less than 0.93 eV below the conduction-band bottom its energy is below zero, so it would form until it had pushed the Fermi level back."]}, "run_times": {"this_property": ["Our DFT code, r²SCAN single point (8 atoms, 75 k-points): 6 s on 4 vCPUs (AMD EPYC).", "Our DFT code, HSE06 single point (8 atoms, 5×5×5 k-mesh): 29 s on 16 vCPUs (AMD EPYC).", "Our DFT code, r²SCAN single point with band energies (8 atoms, 147 k-points, bands at 4 k-points): 5 s on 4 vCPUs (AMD EPYC).", "Our DFT code, r²SCAN DFPT Γ-point phonons, permittivity and Born charges with their ground state (8 atoms, 147 k-points, 147-point k-mesh for the density and further k-points of its own for the field's response): 31 s on 16 vCPUs (AMD EPYC).", "pydefect, finite-size charge corrections, 26 runs: 2 to 3 s each on 4 vCPUs, summing to 55 s.", "Its runs, timed or not, include those on the perfect crystal, and any on an element, but not those behind its hull of competing phases."]}}